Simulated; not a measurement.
{"formula": "RhRuS4", "space_group": "P2_1/c", "property": "relaxed structure and formation energy", "method": {"name": "r²SCAN", "program": "dft", "known_error": "On compounds other than oxides and halides in our tests, it missed measured formation enthalpies by 0.06 eV per atom and volumes by 1.6% on average. Its competing phases and elements may have used any of our builds. Put on one zero, their energies agreed within 0.13 meV per atom in nine of ten, but about one magnetic run in fifty ended in another state."}, "notes": ["A learned potential took the relaxation's first steps, and DFT finished it. No distortion of lower symmetry was looked for, except any that an order of spins or orbitals brings, so the crystal may be unstable against one.", "The hull is built from a list of measured and predicted phases of these elements, in the same method. Most of those were relaxed by a learned potential and then loosely by DFT, which in a few left the potential's cell as it was.", "In our tests the cohesive energies of 22 transition metals missed by 0.4 eV per atom on average, and a compound carries its elements' errors in proportion.", "The states at the Fermi level are averaged over about 0.1 eV.", "A label such as S1 counts that element's sites, in the structure's order.", "The formation energy is relative to fcc Rh, hcp Ru and orthorhombic S₈.", "Our list of phases has no other structure of this formula, so none was compared.", "The relaxed crystal is itself among the listed phases, one from the Materials Project.", "The calculation leaves out spin–orbit coupling, which is strong on Rh, and can change or remove the moments, and with them the order and any gap."], "caution": "Some of these results are doubtful; see the notes after them.", "values": {"formation_energy_eV_per_atom": -0.583, "energy_above_hull_meV_per_atom": 53, "cohesive_energy_eV_per_atom": 4.51, "band_gap_eV": 0.0, "states_at_fermi_level_per_eV_per_atom": 0.32, "unenhanced_sommerfeld_coefficient_mJ_per_K2_per_mol_of_atoms": 0.76, "density_g_per_cm3": 6.03, "volume_Å3_per_atom": 15.25, "magnetic_order": "antiferromagnetic", "kind_of_order_is_decided_in_this_method": true, "net_moment_μB_per_formula_unit": 0.0, "dimensions_of_bonding": 3, "is_polar": false, "nearest_neighbours_Å": {"S–S": 2.16, "Ru–S": 2.35, "Rh–S": 2.39}, "neighbours": {"Rh": "6 S (4 at 2.39 and 2 at 2.42 Å) [RhS₆ octahedron, angles 86 to 94°]", "Ru": "6 S (2 at 2.35 and 4 at 2.36 Å) [RuS₆ octahedron, angles 85 to 95°]", "S1": "1 S at 2.16 Å, 1 Ru at 2.35 Å and 2 Rh at 2.39 and 2.42 Å", "S2": "1 S at 2.24 Å, 2 Ru at 2.36 Å and 1 Rh at 2.39 Å"}, "shortest_distances_of_other_pairs_Å": {"Rh–Ru": 4.0}, "lowest_mixture_of_other_formulas": [{"formula": "RhS2", "space_group": "Pnma", "share_of_atoms": 0.5, "formation_energy_eV_per_atom": -0.568, "structure_is_by_analogy": true}, {"formula": "RuS2", "space_group": "Pa-3", "share_of_atoms": 0.5, "formation_energy_eV_per_atom": -0.703, "structure_is_from": "the Materials Project"}], "energy_above_that_mixture_meV_per_atom": 53}, "structure": {"cell": {"a": 5.652, "b": 5.678, "c": 5.703, "beta": 89.45}, "sites": [["Rh", "2a", 0, 0, 0], ["Ru", "2d", 0.5, 0, 0.5], ["S", "4e", 0.1148, 0.109, 0.393], ["S", "4e", 0.3913, 0.6159, 0.3844]], "relaxed_in": "r²SCAN", "before_relaxation": {"source": "a calculated one from the Materials Project", "space_group": "P2_1/c", "cell": {"a": 5.697, "b": 5.707, "c": 5.709, "beta": 90.06}, "sites": [["Rh", "2a", 0, 0, 0], ["Ru", "2d", 0.5, 0, 0.5], ["S", "4e", 0.1194, 0.1131, 0.3875], ["S", "4e", 0.3897, 0.6171, 0.3829]]}}, "notes_on_the_results": {"notes": ["Through its 6 S, Rh shares corners with 4 Rh (Rh–S–Rh 114°) and 8 Ru. Through its 6 S, Ru shares corners with 8 Rh and 4 Ru (Ru–S–Ru 117°).", "DFT often gives a metal weak moments that the real one lacks, so this one's may not be real."]}, "run_times": {"relaxation_and_ground_state": ["The learned potential PET-MAD, first guess at the structure, which DFT may not use (12 atoms): 14 s on 4 vCPUs (Intel Xeon).", "r²SCAN single point, 2 runs (12 atoms): 17 s (200 k-points, light settings) and 19 s (48 k-points, spin-polarised) on 4 vCPUs (AMD EPYC).", "r²SCAN single point, 20 runs: from 8 s (12 atoms, 200 k-points, spin-polarised, light settings) to 56 s (48 atoms, 56 k-points, spin-polarised, light settings) on 16 vCPUs (AMD EPYC), summing to 6.8 min.", "r²SCAN relaxation, 5 runs: from 14 s (12 atoms, 200 k-points, 6 steps) to 1.7 min (24 atoms, 100 k-points, spin-polarised, 8 steps) on 16 vCPUs (AMD EPYC), summing to 3.8 min.", "r²SCAN single point with band energies (24 atoms, 252 k-points, bands at 189 k-points, spin-polarised): 62 s on 16 vCPUs (AMD EPYC).", "Together these used 3.2 vCPU-hours."]}}